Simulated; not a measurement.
{"formula": "TiVGeC", "space_group": "P6_3mc", "property": "relaxed structure and formation energy", "method": {"name": "r²SCAN", "program": "dft", "known_error": "On magnetic metals in our tests, it missed measured formation enthalpies by 0.08 eV per atom and volumes by 2% on average. Its competing phases and elements may have used any of our builds. Put on one zero, their energies agreed within 0.13 meV per atom in nine of ten, but about one magnetic run in fifty ended in another state."}, "notes": ["A learned potential took the relaxation's first steps, and DFT finished it. No distortion of lower symmetry was looked for, except any that an order of spins or orbitals brings, so the crystal may be unstable against one.", "The hull is built from a list of measured and predicted phases of these elements, in the same method. Most of those were relaxed by a learned potential and then loosely by DFT, which in a few left the potential's cell as it was.", "In our tests the cohesive energies of 22 transition metals missed by 0.4 eV per atom on average, and a compound carries its elements' errors in proportion.", "The states at the Fermi level are averaged over about 0.1 eV.", "The formation energy is relative to ω-Ti (lower in r²SCAN than its usual form), bcc V, diamond Ge and graphite.", "Our list of phases has no other structure of this formula, so none was compared."], "caution": "Some of these results are doubtful; see the notes after them.", "values": {"formation_energy_eV_per_atom": -0.707, "energy_above_hull_meV_per_atom": 11, "cohesive_energy_eV_per_atom": 5.92, "band_gap_eV": 0.0, "states_at_fermi_level_per_eV_per_atom": 0.43, "unenhanced_sommerfeld_coefficient_mJ_per_K2_per_mol_of_atoms": 1.01, "density_g_per_cm3": 6.1, "volume_Å3_per_atom": 12.49, "magnetic_order": "ferromagnetic", "kind_of_order_is_decided_in_this_method": false, "net_moment_μB_per_formula_unit": 0.47, "dimensions_of_bonding": 3, "is_polar": true, "nearest_neighbours_Å": {"V–C": 2.05, "Ti–C": 2.11, "V–Ge": 2.63}, "neighbours": {"Ti": "3 C at 2.11 Å, 3 Ge at 2.72 Å, 3 V at 2.84 Å and 6 Ti at 3.03 Å", "V": "3 C at 2.05 Å, 3 Ge at 2.63 Å, 3 Ti at 2.84 Å and 6 V at 3.03 Å", "Ge": "3 V at 2.63 Å, 3 Ti at 2.72 Å and 6 Ge at 3.03 Å [anticuboctahedron]", "C": "3 V at 2.05 Å and 3 Ti at 2.11 Å [CV₃Ti₃ octahedron, angles 86 to 95°]"}, "lowest_mixture_of_other_formulas": [{"formula": "Ti3GeC2", "space_group": "P6_3/mmc", "share_of_atoms": 0.5, "formation_energy_eV_per_atom": -0.951, "structure_is_from": "the Materials Project"}, {"formula": "V2GeC", "space_group": "P6_3/mmc", "share_of_atoms": 0.292, "formation_energy_eV_per_atom": -0.536, "structure_is_from": "the Materials Project"}, {"formula": "V10Ge6C", "space_group": "P-31m", "share_of_atoms": 0.177, "formation_energy_eV_per_atom": -0.481, "structure_is_by_analogy": true}, {"formula": "Ge", "share_of_atoms": 0.031}], "energy_above_that_mixture_meV_per_atom": 11}, "structure": {"cell": {"a": 3.031, "c": 12.557}, "sites": [["Ti", "2b", "1/3", "2/3", 0], ["V", "2b", "1/3", "2/3", 0.3216], ["Ge", "2b", "1/3", "2/3", 0.6657], ["C", "2a", 0, 0, 0.4064]], "relaxed_in": "r²SCAN", "before_relaxation": {"source": "a calculated one from the Open Quantum Materials Database", "space_group": "P6_3mc", "cell": {"a": 3.028, "c": 12.671}, "sites": [["Ti", "2b", "1/3", "2/3", 0], ["V", "2b", "1/3", "2/3", 0.3218], ["Ge", "2b", "1/3", "2/3", 0.6657], ["C", "2a", 0, 0, 0.4062]]}}, "notes_on_the_results": {"notes": ["Through its 3 C, Ti shares edges with 3 V, and corners with 6 Ti (Ti–C–Ti 92°) and 3 V. Through its 3 C, V shares edges with 3 Ti, and corners with 3 Ti and 6 V (V–C–V 95°). That count leaves out Ge.", "The relaxed crystal is itself among the listed phases, one from OQMD.", "The magnetic order is undecided, since the lowest states are too close to rank with confidence. DFT often gives a metal weak moments that the real one lacks, so this one's may not be real."]}, "run_times": {"relaxation_and_ground_state": ["The learned potential PET-OMat, first guess at the structure, which DFT may not use (8 atoms): 8 s on 4 vCPUs (AMD EPYC).", "r²SCAN single point, 6 runs (8 atoms): from 11 s (128 k-points, spin-polarised) to 42 s (1,024 k-points, spin-polarised) on 4 vCPUs, summing to 2.0 min.", "r²SCAN single point, 6 runs (spin-polarised): from 13 s (16 atoms, 288 k-points, light settings) to 47 s (32 atoms, 108 k-points, light settings) on 16 vCPUs (AMD EPYC), summing to 2.7 min.", "r²SCAN relaxation, 2 runs (spin-polarised): 12 s (8 atoms, 432 k-points, 6 steps) and 24 s (16 atoms, 512 k-points, 4 steps) on 16 vCPUs (AMD EPYC).", "r²SCAN single point (32 atoms, 108 k-points, spin-polarised, light settings): 5.2 min on 16 vCPUs (AMD EPYC).", "r²SCAN single point with band energies (8 atoms, 1,024 k-points, bands at 216 k-points, spin-polarised): 15 s on 16 vCPUs (AMD EPYC).", "Together these used 2.5 vCPU-hours."]}}